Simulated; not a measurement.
{"formula": "C5H4NI", "space_group": "Fdd2", "property": "band gap", "method": {"name": "HSE06, without phonons or spin–orbit coupling, but for the values that name the coupling", "program": "dft", "known_error": "In our tests on crystals of molecules or rare-gas atoms, HSE06's gap was 2 to 4.6 eV narrower than our G₀W₀'s and 3.8 narrower than one measured band gap, though 0.3 above one edge of absorption."}, "notes": ["HSE06's band edges were sought on its k-mesh, at points where the ground state's bands lie at or near their edges, and where its own levels pointed to a narrower gap. So a place that symmetry doesn't fix is usually taken from those bands, and is only rough.", "The change that spin–orbit coupling makes to the gap is from HSE06 made self-consistent with it.", "Coordinates of k are in the reciprocal axes of the conventional cell."], "structure": {"cell": {"a": 10.244, "b": 13.989, "c": 7.812}, "sites": [["C", "8a", 0, 0, 0], ["C", "16b", 0.1054, 0.0265, 0.7319], ["C", "16b", 0.1103, 0.0283, 0.9096], ["H", "16b", 0.0515, 0.3017, 0.2235], ["H", "16b", 0.06, 0.2984, 0.9082], ["N", "8a", 0, 0, 0.6432], ["I", "8a", 0, 0, 0.2696]], "relaxed_in": "r²SCAN+rVV10", "starting_structure": "a measured one from the Crystallography Open Database"}, "values": {"band_gap_eV": 4.61, "gap_type": "direct", "valence_top_at": "near k = (0.17, 0.06, 0.54)", "conduction_bottom_at": "near k = (0.17, 0.06, 0.54)", "least_direct_gap_eV": 4.61, "band_gap_with_spin_orbit_eV": 4.49, "least_direct_gap_with_spin_orbit_eV": 4.49}, "ground_state": {"method": "r²SCAN+rVV10", "program": "dft", "energy_above_hull_meV_per_atom": 351, "band_gap_eV": 3.78, "band_gap_with_spin_orbit_eV": 3.71, "magnetic_order": "none"}, "notes_on_the_results": {"notes": ["The conduction bands are as low at a point near k = (0.37, 0.19, 0.51), to within 0.01 eV.", "The remaining notes are on the crystal's structure and ground state.", "Its volume ends 5% smaller than in the measured structure from which it began. The calculation leaves out thermal and zero-point expansion."]}, "run_times": {"this_property": ["HSE06 single point with band energies, 2 runs (22 atoms, 3×3×3 k-mesh): 14 s (bands at 4 k-points) and 21 s (bands at 8 k-points) on 16 vCPUs.", "HSE06+SOC single point with band energies (22 atoms, 3×3×3 k-mesh, bands at 4 k-points): 2.0 min on 16 vCPUs (Intel Xeon).", "Together these used 42 vCPU-minutes."]}}